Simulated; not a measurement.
{"formula": "Nb3Al2C", "space_group": "P4_132", "property": "Raman spectrum", "method": {"name": "harmonic modes at Γ, from force constants by perturbation theory in r²SCAN", "program": "The DFT code, with our own scripts for the modes and their symmetries", "known_error": "In our tests on 8 metals, half of 23 measured Raman lines were met within 2.1%, but three were 13 to 15% off."}, "notes": ["Only a few kinds of bond are examined in naming a mode's motion, so it may also stretch others.", "The lines' areas aren't calculated.", "The k-points can move a metal's low modes far: in our tests a denser mesh raised one by half in one metal, and made a large imaginary one real in another."], "caution": "Some of these results are doubtful; see the notes after them.", "values": {"lines_allowed_by_symmetry": 16, "strongest_line_cm-1": null, "strongest_line_percent_of_area": null, "strongest_line_efficiency_1e-9_per_cm_per_sr": null, "total_efficiency_1e-9_per_cm_per_sr": null, "lines": [{"frequency_cm-1": 166, "symmetry": "E", "kinetic_energy_and_motion": "Nb 73%, Al 27%"}, {"frequency_cm-1": 169, "symmetry": "T2", "kinetic_energy_and_motion": "Nb 98%"}, {"frequency_cm-1": 177, "symmetry": "E", "kinetic_energy_and_motion": "Nb 97%"}, {"frequency_cm-1": 186, "symmetry": "T2", "kinetic_energy_and_motion": "Nb 96%"}, {"frequency_cm-1": 189, "symmetry": "E", "kinetic_energy_and_motion": "Nb 83%, Al 16%"}, {"frequency_cm-1": 199, "symmetry": "A1", "kinetic_energy_and_motion": "Nb 81%, Al 19%"}, {"frequency_cm-1": 222, "symmetry": "E", "kinetic_energy_and_motion": "Al 57%, Nb 42%"}, {"frequency_cm-1": 227, "symmetry": "T2", "kinetic_energy_and_motion": "Nb 92%"}, {"frequency_cm-1": 256, "symmetry": "T2", "kinetic_energy_and_motion": "Nb 93%"}, {"frequency_cm-1": 289, "symmetry": "T2", "kinetic_energy_and_motion": "Al 84%, Nb 16%"}, {"frequency_cm-1": 304, "symmetry": "A1", "kinetic_energy_and_motion": "Al 81%, Nb 19%"}, {"frequency_cm-1": 340, "symmetry": "T2", "kinetic_energy_and_motion": "Al 99%"}, {"frequency_cm-1": 374, "symmetry": "T2", "kinetic_energy_and_motion": "Al 98%"}, {"frequency_cm-1": 377, "symmetry": "E", "kinetic_energy_and_motion": "Al 99%"}, {"frequency_cm-1": 568, "symmetry": "E", "kinetic_energy_and_motion": "C 96%; stretches Nb–C"}, {"frequency_cm-1": 568, "symmetry": "T2", "kinetic_energy_and_motion": "C 97%; stretches Nb–C"}], "optical_modes_by_where_symmetry_allows_them": {"Raman": "2A1 + 6E + 8T2", "infrared": "9T1", "neither Raman nor infrared": "4A2"}}, "structure": {"cell": {"a": 7.095}, "sites": [["Nb", "12d", 0.125, 0.2056, 0.4556], ["Al", "8c", 0.0708, 0.0708, 0.0708], ["C", "4a", 0.375, 0.375, 0.375]], "relaxed_in": "r²SCAN", "starting_structure": "a calculated one from the Materials Project"}, "ground_state": {"method": "r²SCAN", "program": "dft", "energy_above_hull_meV_per_atom": 0, "magnetic_order": "none"}, "notes_on_the_results": {"notes": ["In r²SCAN the crystal has no gap, so any laser would be in resonance.", "A separate calculation of its harmonic spectrum, by frozen waves, found no imaginary mode at its own wavevectors."]}, "run_times": {"this_property": ["r²SCAN DFPT Γ-point phonons with their ground state (24 atoms, 256 k-points): 30 min on 16 vCPUs (AMD EPYC)."]}}